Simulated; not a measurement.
{"formula": "SrAl12O19", "space_group": "P6_3mc", "property": "electronic permittivity and Born charges", "method": {"name": "HSE06 perturbation theory, with the ions held, on the structure from r²SCAN", "program": "dft", "known_error": "In our tests of HSE06 on 19 crystals without moments, the electronic permittivity was typically 2% from the measured one, and at worst 35% too low."}, "notes": ["The indices and the reflectance, at normal incidence, hold well below the gap and above the vibrations, and the polarisability is by Clausius and Mossotti's relation. A single permittivity is a mean over directions, and the single index and the reflectance follow from the mean electronic permittivity. The principal indices are listed lowest first, and the birefringence is their spread.", "Tensors have x along a and y in the plane of a and b, and a Born tensor is that of the atom at its site's listed position, with a row for each direction of the field. An element's sites are numbered in the structure's order.", "The structure's stability wasn't tested in HSE06.", "The remaining notes are on the crystal's structure and ground state.", "The gap in r²SCAN is typically 20 to 30% too narrow, by our tests."], "structure": {"cell": {"a": 5.567, "c": 22.023}, "sites": [["Sr", "2b", "1/3", "2/3", 0.0002], ["Al", "2a", 0, 0, 0.0132], ["Al", "2a", 0, 0, 0.2527], ["Al", "2b", "1/3", "2/3", 0.2807], ["Al", "2b", "1/3", "2/3", 0.4433], ["Al", "2b", "1/3", "2/3", 0.5621], ["Al", "2b", "1/3", "2/3", 0.7245], ["Al", "6c", 0.1676, 0.8324, 0.8612], ["Al", "6c", 0.1693, 0.8307, 0.1445], ["O", "2a", 0, 0, 0.1027], ["O", "2a", 0, 0, 0.3989], ["O", "2b", "1/3", "2/3", 0.1981], ["O", "2b", "1/3", "2/3", 0.8068], ["O", "6c", 0.1546, 0.8454, 0.7001], ["O", "6c", 0.1555, 0.8445, 0.3035], ["O", "6c", 0.1809, 0.8191, 0.5036], ["O", "6c", 0.4976, 0.5024, 0.1047], ["O", "6c", 0.4979, 0.5021, 0.9007]], "relaxed_in": "r²SCAN", "starting_structure": "a calculated one from the Alexandria database"}, "values": {"electronic_permittivity": 3.05, "refractive_index": 1.75, "principal_refractive_indices": [1.742, 1.748, 1.748], "birefringence": 0.006, "reflectance_below_the_gap": 0.074, "electronic_polarisability_Å3_per_formula_unit": 28.6, "electronic_permittivity_tensor": [[3.06, 0, 0], [0, 3.06, 0], [0, 0, 3.04]], "born_charges_e": [{"site": "Sr", "mean": 2.59, "tensor": [[2.53, 0, 0], [0, 2.53, 0], [0, 0, 2.7]]}, {"site": "Al1", "mean": 2.87, "tensor": [[2.7, 0, 0], [0, 2.7, 0], [0, 0, 3.22]]}, {"site": "Al2", "mean": 2.88, "tensor": [[2.8, 0, 0], [0, 2.8, 0], [0, 0, 3.04]]}, {"site": "Al3", "mean": 2.91, "tensor": [[2.89, 0, 0], [0, 2.89, 0], [0, 0, 2.95]]}, {"site": "Al4", "mean": 3.12, "tensor": [[3.07, 0, 0], [0, 3.07, 0], [0, 0, 3.21]]}, {"site": "Al5", "mean": 3.06, "tensor": [[3.05, 0, 0], [0, 3.05, 0], [0, 0, 3.08]]}, {"site": "Al6", "mean": 2.93, "tensor": [[2.91, 0, 0], [0, 2.91, 0], [0, 0, 2.98]]}, {"site": "Al7", "mean": 2.88, "tensor": [[3.02, -0.09, 0.06], [-0.09, 2.92, -0.04], [0.1, -0.06, 2.69]]}, {"site": "Al8", "mean": 2.89, "tensor": [[3.02, -0.08, -0.04], [-0.08, 2.93, 0.02], [-0.06, 0.03, 2.71]]}, {"site": "O1", "mean": -1.95, "tensor": [[-1.83, 0, 0], [0, -1.83, 0], [0, 0, -2.19]]}, {"site": "O2", "mean": -1.89, "tensor": [[-1.86, 0, 0], [0, -1.86, 0], [0, 0, -1.94]]}, {"site": "O3", "mean": -2.02, "tensor": [[-1.87, 0, 0], [0, -1.87, 0], [0, 0, -2.33]]}, {"site": "O4", "mean": -2.02, "tensor": [[-1.87, 0, 0], [0, -1.87, 0], [0, 0, -2.31]]}, {"site": "O5", "mean": -1.99, "tensor": [[-2.1, 0.14, -0.09], [0.14, -1.94, 0.05], [-0.09, 0.05, -1.93]]}, {"site": "O6", "mean": -1.99, "tensor": [[-2.1, 0.15, 0.11], [0.15, -1.93, -0.06], [0.09, -0.05, -1.93]]}, {"site": "O7", "mean": -2.03, "tensor": [[-2.27, 0.29, 0.05], [0.29, -1.93, -0.03], [0.05, -0.03, -1.88]]}, {"site": "O8", "mean": -1.96, "tensor": [[-2.02, 0.04, 0.25], [0.04, -1.97, -0.14], [0.29, -0.17, -1.9]]}, {"site": "O9", "mean": -1.96, "tensor": [[-2.02, 0.06, -0.23], [0.06, -1.95, 0.13], [-0.27, 0.16, -1.91]]}]}, "measured": ["Measured on SrAl12O19 (P63/mmc): refractive index 1.702 (at 589 nm, middle principal value)."], "ground_state": {"method": "r²SCAN", "program": "dft", "energy_above_hull_meV_per_atom": 0, "magnetic_order": "none"}, "run_times": {"this_property": ["HSE06 single point (64 atoms, 9 k-points): 24 s on 16 vCPUs (AMD EPYC).", "HSE06 DFPT permittivity and Born charges with their ground state (64 atoms, 9 k-points, further k-points of its own for the field's response): 65 s on 32 vCPUs (AMD EPYC).", "Together these used 41 vCPU-minutes."]}}